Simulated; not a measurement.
{"formula": "Ba2Ir3CuSn4", "space_group": "P-4m2", "property": "relaxed structure and formation energy", "method": {"name": "r²SCAN", "program": "our DFT code", "known_error": "On alloys and other crystals with few anions or none in our tests, it missed measured formation enthalpies by 0.05 eV per atom and volumes by 1.5% on average. Its competing phases and elements may have used any of our builds. Put on one zero, their energies agreed within 0.13 meV per atom in nine of ten, but about one magnetic run in fifty ended in another state."}, "notes": ["A learned potential took the relaxation's first steps, and DFT finished it. No distortion of lower symmetry was looked for, except any that an order of spins or orbitals brings, so the crystal may be unstable against one.", "The values with spin–orbit coupling rest on a further run, with no atom moved. All the others leave it out. In our tests on six compounds, our DFT code and VASP differed by 0.01 eV per atom on average in the coupling's effect on the formation energy.", "The hull is built from a list of measured and predicted phases of these elements, in the same method. Most of those were relaxed by a learned potential and then loosely by DFT, which in a few left the potential's cell as it was.", "In our tests the cohesive energies of 22 transition metals missed by 0.4 eV per atom on average, and a compound carries its elements' errors in proportion.", "The states at the Fermi level are averaged over about 0.1 eV.", "A label such as Ir1 counts that element's sites, in the structure's order.", "The formation energy is relative to bcc Ba, fcc Ir, fcc Cu and grey Sn.", "Our list of phases has no other structure of this formula, so none was compared.", "r²SCAN puts grey tin, the reference for Sn, about 0.1 eV per atom too far below white tin, the metal (against the real difference in Mehl et al., arXiv:2010.07168). So a metal's formation energy can be about 0.1 eV too high for each Sn atom, as our fit to measured intermetallics also finds, with a wide scatter. That changes its energy above the hull only where elemental Sn is a competing phase."], "values": {"formation_energy_eV_per_atom": -0.432, "energy_above_hull_meV_per_atom": 62, "cohesive_energy_eV_per_atom": 4.67, "band_gap_eV": 0.0, "states_at_fermi_level_per_eV_per_atom": 0.66, "unenhanced_sommerfeld_coefficient_mJ_per_K2_per_mol_of_atoms": 1.55, "density_g_per_cm3": 9.82, "volume_Å3_per_atom": 23.49, "magnetic_order": "none", "formation_energy_with_spin_orbit_eV_per_atom": -0.421, "band_gap_with_spin_orbit_eV": 0.0, "states_at_fermi_level_with_spin_orbit_per_eV_per_atom": 0.69, "dimensions_of_bonding": 3, "is_polar": false, "nearest_neighbours_Å": {"Cu–Sn": 2.68, "Ir–Sn": 2.68, "Ba–Ir": 3.5}, "neighbours": {"Ba": "6 Ir (2 at 3.50 and 4 at 3.60 Å), 2 Cu at 3.50 Å and 8 Sn (4 at 3.57 and 4 at 3.60 Å) [1 more Sn at 3.89 Å]", "Ir1": "4 Sn at 2.68 Å, 4 Cu at 3.32 Å and 4 Ba at 3.50 Å", "Ir2": "5 Sn (1 at 2.69 and 4 at 2.71 Å) and 4 Ba at 3.60 Å", "Cu": "4 Sn at 2.68 Å, 4 Ir at 3.32 Å and 4 Ba at 3.50 Å", "Sn1 and Sn2": "4 Ir at 2.71 Å, 4 Sn at 3.32 Å and 4 Ba at 3.60 Å", "Sn3": "3 Ir (2 at 2.68 and 1 at 2.69 Å), 2 Cu at 2.68 Å and 4 Ba at 3.57 Å [1 more Ba at 3.89 Å]"}, "lowest_mixture_of_other_formulas": [{"formula": "Ba2Ir4Sn5", "space_group": "Cmcm", "share_of_atoms": 0.44, "formation_energy_eV_per_atom": -0.516, "structure_is_by_analogy": true}, {"formula": "BaIrSn2", "space_group": "Cmcm", "share_of_atoms": 0.24, "formation_energy_eV_per_atom": -0.611, "structure_is_by_analogy": true}, {"formula": "Ba3Ir4Sn4", "space_group": "I-43m", "share_of_atoms": 0.22, "formation_energy_eV_per_atom": -0.55, "structure_is_by_analogy": true}, {"formula": "Cu", "share_of_atoms": 0.1}], "energy_above_that_mixture_meV_per_atom": 62}, "structure": {"cell": {"a": 4.693, "c": 10.664}, "sites": [["Ba", "2g", 0, 0.5, 0.2438], ["Ir", "1a", 0, 0, 0], ["Ir", "2g", 0, 0.5, 0.6265], ["Cu", "1b", 0.5, 0.5, 0], ["Sn", "1c", 0.5, 0.5, 0.5], ["Sn", "1d", 0, 0, 0.5], ["Sn", "2g", 0, 0.5, 0.8789]], "relaxed_in": "r²SCAN", "before_relaxation": {"source": "a calculated one from the Alexandria database", "space_group": "P-4m2", "cell": {"a": 4.748, "c": 10.697}, "sites": [["Ba", "2g", 0, 0.5, 0.2442], ["Ir", "1a", 0, 0, 0], ["Ir", "2g", 0, 0.5, 0.6256], ["Cu", "1b", 0.5, 0.5, 0], ["Sn", "1c", 0.5, 0.5, 0.5], ["Sn", "1d", 0, 0, 0.5], ["Sn", "2g", 0, 0.5, 0.8791]]}}, "notes_on_the_results": {"notes": ["No lower state came from starting with parallel or opposed spins."]}, "run_times": {"relaxation_and_ground_state": ["The learned potential PET-MAD, first guess at the structure, which DFT may not use (10 atoms): 16 s on 4 vCPUs (AMD EPYC).", "Our DFT code, r²SCAN single point, 8 runs: from 21 s (10 atoms, 128 k-points, light settings) to 94 s (20 atoms, 64 k-points, spin-polarised, light settings) on 4 vCPUs (AMD EPYC), summing to 6.1 min.", "Our DFT code, r²SCAN single point (20 atoms, 64 k-points, spin-polarised, light settings): 24 s on 16 vCPUs (AMD EPYC).", "Our DFT code, r²SCAN relaxation (10 atoms, 192 k-points, 4 steps): 14 s on 16 vCPUs (AMD EPYC).", "Our DFT code, r²SCAN single point with band energies (10 atoms, 196 k-points, bands at 121 k-points): 18 s on 16 vCPUs (AMD EPYC).", "Our DFT code, r²SCAN single point with density of states (10 atoms, 72 k-points, 576-point k-mesh for the density of states): 47 s on 4 vCPUs (AMD EPYC).", "Our DFT code, r²SCAN+SOC single point with density of states (10 atoms, 72 k-points, 576-point k-mesh for the density of states): 31 s on 16 vCPUs (AMD EPYC).", "Together these used 52 vCPU-minutes."]}}